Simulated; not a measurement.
{"formula": "Al2Te3", "space_group": "R3", "property": "electric field gradients and quadrupole couplings", "method": {"name": "r²SCAN+rVV10", "program": "dft", "known_error": "In our tests on 74 crystals, 83 quadrupole couplings of various elements lay typically 10% from the measured ones, and within 25% four times in five, though small ones can be far off."}, "notes": ["The gradients are for atoms at rest. Vzz is the tensor's principal value of largest size. A coupling is the size of eQVzz/h, for the isotope's tabulated quadrupole moment Q (Stone, IAEA, INDC(NDS)-0833, 2021). A site's number counts its element's sites in the structure's order.", "Spin–orbit coupling is left out, which can move the gradients at and beside Te. In our tests it moved some heavy elements' by next to nothing, and Bi's in Bi₂Se₃ by over half.", "The remaining notes are on the crystal's structure and ground state.", "Without spin–orbit coupling, a narrow gap in r²SCAN+rVV10 of a compound of Sb, Te, Hg or Tl can be too wide as well as too narrow.", "With spin–orbit coupling a gap in r²SCAN+rVV10 is usually too narrow, so it needn't be nearer the real one than the gap without."], "caution": "The crystal's structure or ground state is in some doubt; see the notes after the results.", "structure": {"cell": {"a": 7.24, "c": 20.898}, "sites": [["Al", "3a", 0, 0, 0], ["Al", "9b", -0.0093, 0.3227, 0.4692], ["Te", "3a", 0, 0, 0.1942], ["Te", "3a", 0, 0, 0.5295], ["Te", "3a", 0, 0, 0.8596], ["Te", "9b", 0.0206, 0.3362, 0.3492]], "relaxed_in": "r²SCAN+rVV10", "starting_structure": "a calculated one from the Materials Project"}, "values": {"sites": {"Al1": {"Vzz_1e21_V_per_m2": 5.25, "asymmetry": 0.0, "Vzz_axis": "along c", "isotope": "27Al", "quadrupole_coupling_size_MHz": 18.6, "highest_NQR_line_MHz": 5.59}, "Al2": {"Vzz_1e21_V_per_m2": -2.5, "asymmetry": 0.49, "Vzz_axis": "towards a neighbouring Te", "isotope": "27Al", "quadrupole_coupling_size_MHz": 8.87, "highest_NQR_line_MHz": 2.55}, "Te1": {"Vzz_1e21_V_per_m2": -18.5, "asymmetry": 0.0}, "Te2": {"Vzz_1e21_V_per_m2": -20.3, "asymmetry": 0.0}, "Te3": {"Vzz_1e21_V_per_m2": -4.17, "asymmetry": 0.0}, "Te4": {"Vzz_1e21_V_per_m2": -40.6, "asymmetry": 0.45}}}, "ground_state": {"method": "r²SCAN+rVV10", "program": "dft", "energy_above_hull_meV_per_atom": 60, "magnetic_order": "none"}, "notes_on_the_results": {"notes": ["By Löwdin's projections, Al1's p orbital along the axis of Vzz holds 0.47 electrons, and the two across it 0.67 each on average; Al2's p orbital along the axis of Vzz holds 0.65 electrons, and the two across it 0.58 each on average. These counts move charge from anions to cations, so they compare only between sites with like neighbours, and to about 0.03 electron. In our tests such counts followed large changes of a gradient, but not always those of about 10%.", "The remaining notes are on the crystal's structure and ground state.", "The crystal's relaxation moved far from the starting structure.", "The crystal's strongest bonds, judged by their lengths, formed layers before its relaxation, and now form a three-dimensional network.", "The crystal lies 60 meV per atom above another structure of this formula, one from the Materials Project in space group P2_1/c."]}, "run_times": {"this_property": ["r²SCAN+rVV10 single point with electric field gradients (10 atoms, 5×5×5 k-mesh): 50 s on 4 vCPUs (Intel Xeon).", "r²SCAN+rVV10 single point (10 atoms, 5×5×5 k-mesh): 52 s on 4 vCPUs (Intel Xeon).", "Together these used 6.8 vCPU-minutes."]}}